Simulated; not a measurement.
{"formula": "GaAlN2", "space_group": "Pmc2_1", "property": "point defect", "of": {"defect": "Ga on Al's site"}, "method": {"name": "r²SCAN supercell at one k-point, searched from several starting structures in PBEsol, corrected for its size, and set against HSE06's band edges", "program": "VASP 6.6.1, with our DFT code for the band edges and the permittivity, and pydefect 0.10.1 for the correction", "known_error": "This sort of defect wasn't checked systematically, but donors' levels deeper than 0.1 eV were 0.4 eV from measured ones on average, and anion vacancies' 0.6 eV; formation energies were 0.5 eV off for Schottky and Frenkel pairs, nearly all in halides, and a like calculation of neutral oxygen vacancies was 0.8 eV off."}, "notes": ["Charges from +2 to −2 were calculated, in a supercell of 64 atoms whose images lie 9.8 Å apart. There, at one mean-value k-point, away from Γ, VASP relaxed twelve defect structures with PBEsol, and then, with r²SCAN, the best at each charge that the defect held. A relaxation stops, often at its first step in the second functional, once it is predicted to gain under 4 meV more in the first or 8 meV in the second, and that gain is counted. One that runs out of steps may have up to 50 meV left. The size correction (after Kumagai and Oba) uses a static permittivity of 8.6 to 9.7 by axis.", "N₂ is taken as no richer than at 1000 K and 1 bar, and all else is at 0 K.", "An electron that might trap itself beside it wasn't sought. Only the nearest neighbours are listed, so longer bonds may be left out. HSE06 often makes so wide a gap too narrow, by a few tenths of an eV or, in the widest, by over 2 eV, so levels may lie further from one edge or both than is given, and one just inside the true gap may be missed. The edges' error also passes into the formation energies of charged states, and of those with a shallow or localised carrier.", "The remaining notes are on the crystal's structure and ground state.", "The gap in r²SCAN is typically 20 to 30% too narrow, by our tests."], "structure": {"cell": {"a": 3.145, "b": 5.438, "c": 5.093}, "sites": [["Ga", "2a", 0, 0.1683, 0], ["Al", "2b", 0.5, 0.3342, 0.4995], ["N", "2a", 0, 0.1734, 0.385], ["N", "2b", 0.5, 0.3404, 0.8712]], "relaxed_in": "r²SCAN", "starting_structure": "an ordered model of a disordered alloy, made by putting other elements into a structure from the Materials Project or the Crystallography Open Database and relaxing it with the learned potential PET-OMat"}, "values": {"host_band_gap_eV": 4.38, "stable_charges": [0], "transition_levels": [], "formation_energy_with_fermi_level_at_valence_band_top_eV": {"0": 0.09}, "formation_energy_with_fermi_level_in_mid_gap_eV": 0.09, "growth_for_these_energies": {"favours_the_defect": "most", "chemical_potentials_from_elements_at_0_K_eV": {"Ga": 0.0, "Al": -1.96}, "in_equilibrium_with": ["solid GaN from the Materials Project"]}}, "ground_state": {"method": "r²SCAN", "program": "our DFT code", "energy_above_hull_meV_per_atom": 3, "magnetic_order": "none"}, "notes_on_the_results": {"notes": ["Aligned by the mean electrostatic potential, HSE06's valence-band top lies 0.62 eV below r²SCAN's, and its conduction-band bottom 0.20 eV above r²SCAN's, whose gap is 3.57 eV with the supercell's settings. Unless it is said below, a deep level stays put while those edges move, so its depth changes by that edge's shift.", "The defect is neutral at every Fermi level, with no level in the gap.", "At a charge of 0, it has 4 N at 1.95 Å, where Al had 4 N at 1.89 Å.", "These energies put the crystal 3 meV per atom above its competing phases of other formulas, which is within the functional's error, so it is taken as level with them, which narrows the chemical potentials' range or fixes them."]}, "run_times": {"this_property": ["Our DFT code, r²SCAN single point (8 atoms, 108 k-points): 5 s on 4 vCPUs (AMD EPYC).", "Our DFT code, HSE06 single point (8 atoms, 72 k-points): 9 s on 16 vCPUs (AMD EPYC).", "Our DFT code, r²SCAN single point with band energies (8 atoms, 250 k-points, bands at 4 k-points): 7 s on 4 vCPUs (AMD EPYC).", "Our DFT code, r²SCAN DFPT Γ-point phonons, permittivity and Born charges with their ground state (8 atoms, 108 k-points, further k-points of its own for the field's response): 10 s on 16 vCPUs (AMD EPYC).", "pydefect, finite-size charge corrections, 12 runs: 2 to 3 s each on 4 vCPUs (AMD EPYC), summing to 28 s.", "Its runs, timed or not, include those on the perfect crystal, and any on an element, but not those behind its hull of competing phases."]}}